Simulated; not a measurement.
{"formula": "Ag2CdSnS4", "space_group": "Pc", "property": "Mössbauer parameters", "of": {"nucleus": "119Sn"}, "method": {"name": "r²SCAN+rVV10", "program": "dft", "known_error": "In our tests its isomer shifts missed 27 measured ones by 0.12 mm/s on average, and its splittings were typically a quarter off, and too large for tin(II)."}, "notes": ["The parameters are for atoms at rest. Velocities are for the γ ray of 23.87 keV. The splitting has the sign of eQVzz, for the excited level's tabulated quadrupole moment Q of −132 mb (Stone, IAEA, INDC(NDS)-0833, 2021).", "The isomer shift is against CaSnO₃ or SnO₂, from the density at the nucleus by a straight line that is fitted to the measured shifts of 27 sites. How well it ranks similar crystals hasn't been tested.", "Spin–orbit coupling is left out, which can move the gradients at and beside Sn. In our tests it moved some heavy elements' by next to nothing, and Bi's in Bi₂Se₃ by over half.", "The remaining notes are on the crystal's structure and ground state.", "r²SCAN+rVV10 puts Cu's and Ag's filled d levels too high, so such a compound's gap is typically 0.6 to 1.1 eV too narrow, and can close."], "structure": {"cell": {"a": 6.73, "b": 7.037, "c": 10.608, "beta": 129.5}, "sites": [["Ag", "2a", 0, 0.1566, 0], ["Ag", "2a", 0.2629, 0.3293, 0.7515], ["Cd", "2a", 0.7474, 0.324, 0.2448], ["Sn", "2a", 0.4981, 0.1742, 0.4981], ["S", "2a", 0.1353, 0.3306, 0.2552], ["S", "2a", 0.3736, 0.1474, 0.9961], ["S", "2a", 0.6271, 0.3324, 0.7421], ["S", "2a", 0.8579, 0.1781, 0.5]], "relaxed_in": "r²SCAN+rVV10", "starting_structure": "a calculated one from the Open Quantum Materials Database"}, "values": {"sites": {"Sn": {"isomer_shift_mm_per_s": 1.39, "quadrupole_splitting_mm_per_s": 0.07, "Vzz_1e21_V_per_m2": -0.74, "asymmetry": 0.63, "Vzz_axis": "at 36° to its shortest bond (to S)"}}}, "ground_state": {"method": "r²SCAN+rVV10", "program": "dft", "energy_above_hull_meV_per_atom": 6, "magnetic_order": "none"}, "notes_on_the_results": {"notes": ["By Löwdin's projections, Sn's valence shell holds 1.18 s and 1.97 p electrons, of which the p orbital along the axis of Vzz holds 0.66 electrons, and the two across it 0.65 each on average. These counts move charge from anions to cations, so they compare only between sites with like neighbours, and to about 0.03 electron. In our tests an imbalance of under 0.2 electron followed the gradient poorly. In a few test crystals an s electron was worth about +3.6 mm/s of shift, and a p electron −0.4."]}, "run_times": {"this_property": ["r²SCAN+rVV10 single point with electric field gradients (16 atoms, 96 k-points): 16 s on 16 vCPUs (AMD EPYC).", "r²SCAN+rVV10 single point (16 atoms, 96 k-points): 27 s on 16 vCPUs (AMD EPYC).", "Together these used 11 vCPU-minutes."]}}